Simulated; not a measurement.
{"formula": "SbSiTe3", "space_group": "R-3", "property": "Raman spectrum", "method": {"name": "harmonic modes at Γ, from force constants by displacements in r²SCAN+rVV10, and Born charges and Raman tensors by perturbation theory in r²SCAN, with Placzek's formula for a powder's areas at 532 nm and 300 K, off resonance", "program": "The DFT code, with our own scripts for the modes, their symmetries and their areas", "known_error": "In our tests on 40 insulators, half of 110 measured Raman lines were met within 1.4%, and nine in ten within 7%; the line of largest area was the one that is measured strongest in 8 of 10 crystals (whose spectra we took from memory), and no efficiency was set against a measured one."}, "notes": ["Strongest means of largest area. Widths aren't calculated, and a narrow line may stand taller.", "Only a few kinds of bond are examined in naming a mode's motion, so it may also stretch others.", "The values leave out spin–orbit coupling.", "The remaining notes are on the crystal's structure and ground state.", "Without spin–orbit coupling, a narrow gap in r²SCAN+rVV10 of a compound of Sb, Te, Hg or Tl can be too wide as well as too narrow.", "With spin–orbit coupling a gap in r²SCAN+rVV10 is usually too narrow, so it needn't be nearer the real one than the gap without."], "caution": "Some of these results are doubtful; see the notes after them.", "structure": {"cell": {"a": 7.204, "c": 21.642}, "sites": [["Sb", "6c", 0, 0, 0.1666], ["Si", "6c", 0, 0, 0.4468], ["Te", "18f", -0.0001, 0.3321, 0.5904]], "relaxed_in": "r²SCAN+rVV10", "starting_structure": "a calculated one from the Open Quantum Materials Database"}, "values": {"lines_allowed_by_symmetry": 10, "strongest_line_cm-1": 109, "strongest_line_percent_of_area": 41, "strongest_line_efficiency_1e-9_per_cm_per_sr": 46000, "total_efficiency_1e-9_per_cm_per_sr": 110000, "lines": [{"frequency_cm-1": 40, "symmetry": "Ag", "area_percent_of_strongest": null, "kinetic_energy_and_motion": "Te 54%, Sb 46%"}, {"frequency_cm-1": 69, "symmetry": "Ag", "area_percent_of_strongest": "<1", "kinetic_energy_and_motion": "Sb 54%, Te 46%; stretches Sb–Te"}, {"frequency_cm-1": 70, "symmetry": "Eg", "area_percent_of_strongest": 13, "kinetic_energy_and_motion": "Te 85%; bends Si₂Te₆ groups"}, {"frequency_cm-1": 83, "symmetry": "Eg", "area_percent_of_strongest": 85, "kinetic_energy_and_motion": "Te 89%; turns Si₂Te₆ groups"}, {"frequency_cm-1": 103, "symmetry": "Eg", "area_percent_of_strongest": 5, "kinetic_energy_and_motion": "Te 96%; bends Si₂Te₆ groups"}, {"frequency_cm-1": 109, "symmetry": "Ag", "area_percent_of_strongest": 100, "kinetic_energy_and_motion": "Te 100%; bends Si₂Te₆ groups"}, {"frequency_cm-1": 114, "symmetry": "Eg", "area_percent_of_strongest": 15, "kinetic_energy_and_motion": "Sb 79%, Te 20%; stretches Sb–Te"}, {"frequency_cm-1": 139, "symmetry": "Ag", "area_percent_of_strongest": 17, "kinetic_energy_and_motion": "Te 99%; stretches Si–Te symmetrically"}, {"frequency_cm-1": 339, "symmetry": "Eg", "area_percent_of_strongest": 9, "kinetic_energy_and_motion": "Si 90%; stretches Si–Te antisymmetrically"}, {"frequency_cm-1": 497, "symmetry": "Ag", "area_percent_of_strongest": 1, "kinetic_energy_and_motion": "Si 99%; stretches Si–Si"}], "optical_modes_by_where_symmetry_allows_them": {"Raman": "5Ag + 5Eg", "infrared": "4Au + 4Eu"}, "mean_electronic_permittivity": 15.65}, "ground_state": {"method": "r²SCAN+rVV10", "program": "dft", "energy_above_hull_meV_per_atom": 0, "magnetic_order": "none"}, "notes_on_the_results": {"notes": ["Its lines under 50 cm⁻¹ aren't counted among the strongest, in the shares or in the efficiencies. They lie close to the laser's own line, and their areas go nearly as the inverse square of an unsure frequency. As calculated, and in percent of the strongest line above 50 cm⁻¹, the area is 1 at 40 cm⁻¹.", "The line at 83 cm⁻¹ is 85% as strong as the strongest, so a small error could make them change places.", "In the vibration at 109 cm⁻¹, with the largest move of an atom taken as 0.1 Å, the first-order changes of length include +0.03 Å for Si–Si (2.30 Å long) and +0.06 to +0.07 Å for Sb–Te (3.10 Å long).", "With a least direct gap of only 0.72 eV in r²SCAN+rVV10, the Raman strengths are rough, and in our test a gap of 1.2 eV gave ZnO the wrong strongest line. They grow fast as a gap narrows, so any error in the gap shows in them, and a laser of 2.33 eV that is near the real gap, or above it, gives other strengths, by resonance.", "A separate calculation of its harmonic spectrum, by frozen waves, found no imaginary mode at its own wavevectors."]}, "run_times": {"this_property": ["r²SCAN+rVV10 finite-difference Γ-point phonons with their ground state (10 atoms, 5×5×5 k-mesh): 72 s on 16 vCPUs (AMD EPYC).", "r²SCAN DFPT permittivity and Born charges with their ground state (10 atoms, 5×5×5 k-mesh, further k-points of its own for the field's response): 3.4 min on 4 vCPUs (AMD EPYC 9R45).", "r²SCAN DFPT Raman tensors and χ⁽²⁾ with their ground state (10 atoms, 4×4×4 k-mesh, 6×6×6 k-mesh for the density and further k-points of its own for the field's response): 16 min on 16 vCPUs (AMD EPYC).", "Together these used 4.8 vCPU-hours."]}}